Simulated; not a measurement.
{"molecule": "CrO3", "what": "How chromium trioxide ionises, takes up an electron and breaks into ions, in the gas", "formula": "CrO3", "about": "Each species is calculated as one molecule in vacuum, in its lowest form found. Molecules are chosen to fill series, and some have never been made.", "series": ["The ions of MO3, in the gas", "The ions of CrOₙ, in the gas", "Ions by the loss of O from MO3, in the gas", "Ions by the loss of O from CrOₙ, in the gas"], "method": {"program": "PySCF 2.15.1, with density fitting. Our own code converges most of its orbitals, by direct minimisation, moves the atoms, and does some of its sums in a faster order.", "structures": "Relaxed in ωB97X-D3(BJ) and def2-TZVP (def2-SVP on C and H past 12 atoms), with core potentials beyond Kr, and with diffuse s and p functions for an anion. Differences of its forces gave the harmonic vibrations. Hirshfeld's charges and spins rest on spherical, spin-restricted Hartree–Fock atoms in their ground configurations, with fractional fillings.", "search": "A neutral's shapes, conformers and spins were searched with the learned potential OrbMol-v2, and then with DFT. Each ion was relaxed in its likely spins, first in def2-SVP, from the neutral's structure, from forms that the potential proposed and, with up to 8 atoms, from stretched and bent ones. It's the lowest form that any start reached, even if its bonds changed. Other isomers weren't searched for, and may lie lower.", "energies": "Differences of single points on those structures, with all electrons and scalar relativity (X2C), in x2c-TZVPPall with diffuse s, p and d functions (on H, x2c-TZVPall with a diffuse s). Each electronic state is the lowest found in ωB97X-D3(BJ), and the other methods start from it. Open shells are unrestricted, and so is a singlet where that was found to lower it. The main method is ωB97M-V, whose VV10 term is added after convergence, and B2GP-PLYP is a double hybrid. Each species has the spin that is lowest in ωB97M-V, unless all three other functionals put another lower. PBE0, and r²SCAN more so, tend to spread a hole or an extra electron too widely, which makes such ions too stable. An anion counts only if it holds its electron, in ωB97M-V and at its own structure, since the energy of one that doesn't depends on the basis.", "CCSD(T)": "On BHandHLYP's determinant of the same state, in x2c-QZVPPall with diffuse s to f functions (on H, x2c-TZVPPall with diffuse s and p). The empty orbitals are cut to the natural ones with fillings over about 10⁻⁴, and MP2 adds the rest. The valence is correlated, with the outer core of groups 1 to 12 and the filled d shell of groups 13 and 14. It isn't extrapolated to a complete basis.", "shared_terms": "Every method's value includes the same spin–orbit shift, from two-component X2C with Boettger's screening, in a split-valence basis, with 30% exact and 70% non-collinear Slater exchange, whose spin part is scaled where a transition metal's spin would otherwise change. In tests that scaling itself lowered a state by up to 0.14 eV (2% of an ionisation energy), and which states had it isn't recorded. The shift can also miss much of a degenerate level's lowering, which matters most in small radicals of heavy metals. Adiabatic values and thresholds are for 0 K, with the same unscaled zero-point energies. Vertical ones have none. An affinity is positive where the anion lies below the neutral.", "neutrals_whose_search_was_refined_in_PBE0-D3(BJ)_in_dft": ["CrO3", "CrO2"]}, "checks_against_measurements": ["On 24 measured vertical ionisation energies of transition metals' compounds (d⁰ and d¹⁰ halides and oxides, metallocenes and two carbonyls), ωB97M-V is off by a mean of 0.22 eV (2.3%), which passes the limit of 5% that was set beforehand, as do its trends. It had no case like this one, so this counts as unchecked.", "On 23 measured adiabatic ionisation energies of transition metals' compounds (small oxides, carbonyls, Cp compounds and three monofluorides), ωB97M-V is off by a mean of 0.22 eV (2.9%), which passes the limit of 5% that was set beforehand, as do its trends. Its mean signed error is -1.8%, and its largest is 0.68 eV. Its differences between related molecules are 16% off, and 37 of the 38 that are clearly not zero have the right sign. The other methods' mean errors are PBE0-D3(BJ) 2.4% on 23, r²SCAN-D4 2.7% on 23, B2GP-PLYP-D3(BJ) 7.1% on 23, CCSD(T) 1.7% on 14.", "On 36 measured adiabatic electron affinities of transition metals' compounds (mostly oxides and carbonyls, with only two halides), ωB97M-V is off by a mean of 0.20 eV (9.8%), which passes the limit of 12% that was set beforehand, as do its trends. Its mean signed error is -5.6%, and its largest is 0.82 eV. Its differences between related molecules are 32% off, and 71 of the 72 that are clearly not zero have the right sign. The other methods' mean errors are PBE0-D3(BJ) 9.5% on 36, r²SCAN-D4 10.7% on 36, B2GP-PLYP-D3(BJ) 18.5% on 36, CCSD(T) 4.9% on 30.", "On 14 measured vertical detachment energies (two thirds of them of metal halides' closed-shell anions), ωB97M-V is off by a mean of 0.13 eV (2.7%), but that is too few to judge. It gave no value for 1 more. Its mean signed error is -2.0%, and its largest is 0.22 eV. Its differences between related molecules are 17% off, and 5 of the 5 that are clearly not zero have the right sign. The other methods' mean errors are PBE0-D3(BJ) 11.1% on 14, r²SCAN-D4 15.0% on 14, B2GP-PLYP-D3(BJ) 5.4% on 14, CCSD(T) 1.2% on 14.", "On 16 measured thresholds of dissociative ionisation (of halomethanes, three hydrides and three carbonyls), ωB97M-V is off by a mean of 0.25 eV (2.1%), which passes the limit of 3% that was set beforehand, as do its trends. It had no case like this one, so this counts as unchecked.", "Vertical affinities and the other thresholds have no check of their own."], "check_of_the_search": "120 of these molecules, of up to 25 atoms, were drawn at random and calculated again from other starts, with twice the search. Of 63 main-group ones, 59 kept their ionisation energies and adiabatic affinity within 0.05 eV (about 0.5% of an ionisation energy), and in 1 a value changed by over 0.2 eV or only one search found the ion. Of 57 with a transition metal, 54 kept their ionisation energies and adiabatic affinity within 0.05 eV (about 0.5% of an ionisation energy), and in none a value changed by over 0.2 eV or only one search found the ion.", "check_in_a_second_code": "Psi4 1.11 repeated ωB97M-V's single points for 56 small molecules drawn at random, from its own first guess and with no search for the electronic state. Of 99 adiabatic ionisation energies and affinities, 88 agree within 0.02 eV (about 0.2% of an ionisation energy, or 1% of an affinity), and 9 differ by over 0.1 eV. In 8 of those Psi4's total energies are the higher, as they would be if it stopped in a higher state. The median difference is 0.3 meV. ", "doubts": ["Some of these results are doubtful; see the notes after them."], "ionisation": {"vertical_ionisation_energy": {"eV": {"ωB97M-V": 12.03, "PBE0-D3(BJ)": 11.87, "r²SCAN-D4": 11.65, "B2GP-PLYP-D3(BJ)": 15.43, "CCSD(T)": 12.59}, "agreement": "They agree on its sign, and span 3.78 eV (31% of ωB97M-V's).", "of_which_eV": {"spin–orbit": 0.0}}, "adiabatic_ionisation_energy": {"eV": {"ωB97M-V": 11.43, "PBE0-D3(BJ)": 11.32, "r²SCAN-D4": 11.25, "B2GP-PLYP-D3(BJ)": 14.86, "CCSD(T)": 11.95}, "agreement": "They agree on its sign, and span 3.61 eV (32% of ωB97M-V's).", "of_which_eV": {"zero-point": -0.03, "spin–orbit": 0.0}}, "the_ion's_relaxation_from_the_neutral's_structure_in_ωB97M-V_eV": -0.58, "the_orbital_that_is_emptied_in_ωB97M-V": {"percent_on": {"O 2p": 99}, "rms_radius_Å": 1.6, "without_that_electron_it_is_a": "doublet"}}, "attachment": {"vertical_electron_affinity": {"eV": {"ωB97M-V": 3.7, "PBE0-D3(BJ)": 3.62, "r²SCAN-D4": 3.3, "B2GP-PLYP-D3(BJ)": 2.19, "CCSD(T)": 3.19}, "agreement": "They agree on its sign, and span 1.51 eV (41% of ωB97M-V's).", "of_which_eV": {"spin–orbit": 0.0}}, "adiabatic_electron_affinity": {"eV": {"ωB97M-V": 4.0, "PBE0-D3(BJ)": 3.9, "r²SCAN-D4": 3.61, "B2GP-PLYP-D3(BJ)": 1.84, "CCSD(T)": 3.56}, "agreement": "They agree on its sign, and span 2.16 eV (54% of ωB97M-V's).", "of_which_eV": {"zero-point": 0.03, "spin–orbit": 0.0}}, "anion's_vertical_detachment_energy": {"eV": {"ωB97M-V": 4.21, "PBE0-D3(BJ)": 4.11, "r²SCAN-D4": 3.72, "B2GP-PLYP-D3(BJ)": 1.66, "CCSD(T)": 3.54}, "agreement": "They agree on its sign, and span 2.55 eV (61% of ωB97M-V's).", "of_which_eV": {"spin–orbit": 0.0}}, "the_ion's_relaxation_from_the_neutral's_structure_in_ωB97M-V_eV": -0.27, "the_extra_electron's_orbital_in_the_relaxed_anion_in_ωB97M-V": {"percent_on": {"Cr 3d": 66, "O 2p": 20, "Cr 4s": 11}, "rms_radius_Å": 1.2, "without_that_electron_it_is_a": "singlet"}}, "breaking": {"a_threshold_is": "The least energy that an electron has to bring, for two parts at rest in their lowest forms. An ion can appear later than that, since no barrier or rate of breaking is calculated, and attachment happens only at the molecule's resonances, which aren't calculated either. A negative threshold means that the step gives out energy. To break a bond into neutrals or an ion pair, an electron usually has to excite the molecule first, which can take several eV more than the energy given. Only the breaks that are listed were calculated, and another, such as one within a ligand or the loss of H2 or HX, may need less.", "breaks": [{"parts": [{"species": "CrO2", "name": "chromium dioxide", "spins": {"CrO2": "triplet", "CrO2⁺": "doublet", "CrO2⁻": "quartet"}, "in_ωB97M-V_eV": {"adiabatic ionisation energy": 9.87, "adiabatic electron affinity": 2.5}}, {"species": "O", "name": "oxygen atom", "spins": {"O": "triplet", "O⁺": "quartet", "O⁻": "doublet"}, "in_ωB97M-V_eV": {"adiabatic ionisation energy": 13.79, "adiabatic electron affinity": 1.47}}], "thresholds": [{"bond dissociation energy at 0 K": "CrO3 → CrO2 + O", "eV": {"ωB97M-V": 3.91, "PBE0-D3(BJ)": 3.96, "r²SCAN-D4": 5.01, "B2GP-PLYP-D3(BJ)": 5.86, "CCSD(T)": 4.88}, "agreement": "They agree on its sign, and span 1.95 eV (50% of ωB97M-V's).", "of_which_eV": {"zero-point": -0.12, "spin–orbit": 0.0}}, {"dissociative ionisation": "e⁻ + CrO3 → CrO2⁺ + O + 2 e⁻", "eV": {"ωB97M-V": 13.77, "PBE0-D3(BJ)": 13.86, "r²SCAN-D4": 14.51, "B2GP-PLYP-D3(BJ)": 14.54, "CCSD(T)": 14.26}, "agreement": "They agree on its sign, and span 0.77 eV (6% of ωB97M-V's).", "of_which_eV": {"zero-point": -0.11, "spin–orbit": 0.0}, "dissociation_energy_of_CrO3⁺_into_these_in_ωB97M-V_eV": 2.34}, {"dissociative ionisation": "e⁻ + CrO3 → CrO2 + O⁺ + 2 e⁻", "eV": {"ωB97M-V": 17.69, "PBE0-D3(BJ)": 17.79, "r²SCAN-D4": 18.7, "B2GP-PLYP-D3(BJ)": 19.51, "CCSD(T)": 18.38}, "agreement": "They agree on its sign, and span 1.82 eV (10% of ωB97M-V's).", "of_which_eV": {"zero-point": -0.12, "spin–orbit": 0.0}, "dissociation_energy_of_CrO3⁺_into_these_in_ωB97M-V_eV": 6.26}, {"dissociative attachment": "e⁻ + CrO3 → CrO2⁻ + O", "eV": {"ωB97M-V": 1.41, "PBE0-D3(BJ)": 1.45, "r²SCAN-D4": 2.5, "B2GP-PLYP-D3(BJ)": 3.67, "CCSD(T)": 2.44}, "agreement": "They agree on its sign, and span 2.26 eV (160% of ωB97M-V's).", "of_which_eV": {"zero-point": -0.14, "spin–orbit": 0.0}, "dissociation_energy_of_CrO3⁻_into_these_in_ωB97M-V_eV": 5.41}, {"dissociative attachment": "e⁻ + CrO3 → CrO2 + O⁻", "eV": {"ωB97M-V": 2.44, "PBE0-D3(BJ)": 2.59, "r²SCAN-D4": 3.52, "B2GP-PLYP-D3(BJ)": 4.49, "CCSD(T)": 3.49}, "agreement": "They agree on its sign, and span 2.05 eV (84% of ωB97M-V's).", "of_which_eV": {"zero-point": -0.12, "spin–orbit": 0.0}, "dissociation_energy_of_CrO3⁻_into_these_in_ωB97M-V_eV": 6.43}, {"ion pair": "e⁻ + CrO3 → CrO2⁺ + O⁻ + e⁻", "eV": {"ωB97M-V": 12.3, "PBE0-D3(BJ)": 12.49, "r²SCAN-D4": 13.02, "B2GP-PLYP-D3(BJ)": 13.17, "CCSD(T)": 12.87}, "agreement": "They agree on its sign, and span 0.87 eV (7% of ωB97M-V's).", "of_which_eV": {"zero-point": -0.11, "spin–orbit": 0.0}}]}], "notes": ["In ωB97M-V the lowest dissociative ionisation here is e⁻ + CrO3 → CrO2⁺ + O + 2 e⁻, at 13.77 eV. It's the lowest in the other methods too.", "In ωB97M-V the lowest dissociative attachment here is e⁻ + CrO3 → CrO2⁻ + O, at 1.41 eV. It's the lowest in the other methods too."]}, "structures": [{"species": "CrO3", "spin": "singlet", "in_ωB97X-D3(BJ)": {"parts": [{"part": "Cr", "count": 1, "Hirshfeld_charge_e": 0.95}, {"part": "O", "count": 3, "distances_Å": {"Cr–O": 1.56}, "Hirshfeld_charge_e": -0.32}], "angles_degrees": {"O–Cr–O": [117]}, "zero_point_energy_eV": 0.265, "harmonic_wavenumbers_cm⁻¹": "172 388 390 1058 1133 1133", "atoms_Å": "Cr 0.000 0.000 0.000; O 1.004 -0.849 -0.840; O 0.137 1.551 -0.097; O -0.430 -0.583 1.381"}}, {"species": "CrO3⁺", "spin": "doublet", "⟨S²⟩_in_ωB97M-V": 0.83, "starts_relaxed": {"by the learned potential": 18, "by DFT": 7}, "in_ωB97X-D3(BJ)": {"parts": [{"part": "Cr", "count": 1, "Hirshfeld_charge_e": 1.17, "Hirshfeld_spin": -0.36}, {"part": "O", "count": 2, "distances_Å": {"Cr–O": 1.523}, "Hirshfeld_charge_e": -0.09, "Hirshfeld_spin": 0.19}, {"part": "O", "count": 1, "distances_Å": {"Cr–O": 1.694}, "Hirshfeld_charge_e": 0.0, "Hirshfeld_spin": 0.98}], "angles_degrees": {"O–Cr–O": [108, 110]}, "zero_point_energy_eV": 0.238, "harmonic_wavenumbers_cm⁻¹": "251 253 418 765 1039 1109", "atoms_Å": "Cr 0.000 0.000 0.000; O 1.093 -0.749 -0.749; O 0.413 1.643 0.029; O -0.073 -0.496 1.438"}}, {"species": "CrO3⁻", "spin": "doublet", "⟨S²⟩_in_ωB97M-V": 0.78, "starts_relaxed": {"by the learned potential": 18, "by DFT": 7}, "in_ωB97X-D3(BJ)": {"parts": [{"part": "Cr", "count": 1, "Hirshfeld_charge_e": 0.55, "Hirshfeld_spin": 1.12}, {"part": "O", "count": 3, "distances_Å": {"Cr–O": 1.608}, "Hirshfeld_charge_e": -0.52, "Hirshfeld_spin": -0.04}], "angles_degrees": {"O–Cr–O": [120]}, "zero_point_energy_eV": 0.238, "harmonic_wavenumbers_cm⁻¹": "141 350 353 952 1021 1021", "atoms_Å": "Cr 0.000 0.000 0.000; O 0.938 -0.911 -0.936; O -0.165 1.569 -0.311; O -0.772 -0.659 1.247"}}], "notes_on_the_results": {"doubts": ["ωB97M-V is 1.05 eV from CCSD(T) for e⁻ + CrO3 → CrO2 + O⁻ (and over 0.35 eV for the adiabatic electron affinity, the vertical electron affinity, the adiabatic ionisation energy, the vertical ionisation energy, the anion's vertical detachment energy and 5 more thresholds), so the main value is unsure.", "CCSD(T) is unsure, since its triples move it by 1.90 eV for e⁻ + CrO3 → CrO2⁻ + O (and over 0.6 eV for the adiabatic electron affinity, the vertical electron affinity, the adiabatic ionisation energy, the anion's vertical detachment energy, the vertical ionisation energy and 5 more thresholds).", "The double hybrid lies 3.43 eV outside the other functionals' range for the adiabatic ionisation energy (and over 0.6 eV for the vertical electron affinity, the adiabatic electron affinity, the anion's vertical detachment energy, the vertical ionisation energy and 4 thresholds). Either side may be wrong, as where one determinant describes a species badly.", "In the reference determinant of CCSD(T), CrO3⁺ is a mixture of spins (⟨S²⟩ is 1.73, against 0.75 for a pure doublet), which makes CCSD(T) and B2GP-PLYP-D3(BJ) less sure.", "In B2GP-PLYP-D3(BJ), CrO3⁺ slid away from the electronic state that it started in.", "In the reference determinant of CCSD(T), CrO3⁻ is a mixture of spins (⟨S²⟩ is 0.92, against 0.75 for a pure doublet), which makes CCSD(T) and B2GP-PLYP-D3(BJ) less sure.", "In the reference determinant of B2GP-PLYP-D3(BJ), CrO2 is a mixture of spins (⟨S²⟩ is 2.19, against 2.00 for a pure triplet), which makes B2GP-PLYP-D3(BJ) less sure.", "In ωB97M-V, CrO3⁺ at the neutral's structure is a mixture of spins (⟨S²⟩ is 0.90, against 0.75 for a pure doublet), and no energy is corrected for that.", "In B2GP-PLYP-D3(BJ), CrO3⁺ at the neutral's structure slid away from the electronic state that it started in.", "In the reference determinant of B2GP-PLYP-D3(BJ), CrO3⁻ at the neutral's structure is a mixture of spins (⟨S²⟩ is 0.91, against 0.75 for a pure doublet), which makes B2GP-PLYP-D3(BJ) less sure.", "In B2GP-PLYP-D3(BJ) the vertical affinity is above the adiabatic one, by up to 0.37 eV in electronic energy, which a method's own lowest structures and states couldn't give. These are single points on ωB97X-D3(BJ)'s, so at least one of the two values is poor there.", "In B2GP-PLYP-D3(BJ) the adiabatic affinity is above the vertical detachment energy, by up to 0.16 eV in electronic energy, which a method's own lowest structures and states couldn't give. These are single points on ωB97X-D3(BJ)'s, so at least one of the two values is poor there."]}, "run_times": ["ωB97X-D3(BJ) relaxations of a neutral species, with its vibrations, and its single points in four functionals and with spin–orbit coupling, and its ions at that structure, its Hartree–Fock orbitals and its dipole in small fields, in PySCF, 3 runs (1 to 4 atoms): 36 to 325 s each on 4 vCPUs (AMD EPYC).", "CCSD(T) in a quadruple-zeta basis, in PySCF, 9 runs (3 to 4 atoms): 116 to 695 s each on 8 vCPUs (AMD EPYC, Intel Xeon).", "search over the ions' shapes, conformers and spins, with the learned potential OrbMol-v2, 2 runs (3 to 4 atoms): 17 to 19 s each on 4 vCPUs (AMD EPYC).", "ωB97X-D3(BJ) relaxations of a cation, with its vibrations, and its single points in four functionals and with spin–orbit coupling, in PySCF, 3 runs (1 to 4 atoms): 7 to 488 s each on 4 vCPUs (AMD EPYC).", "ωB97X-D3(BJ) relaxations of an anion, with its vibrations, and its single points in four functionals and with spin–orbit coupling, in PySCF, 3 runs (1 to 4 atoms): 10 to 656 s each on 4 vCPUs (AMD EPYC).", "CCSD(T) in a quadruple-zeta basis, in PySCF, 3 runs (1 atoms): 5 to 10 s each on 4 vCPUs (AMD EPYC)."]}